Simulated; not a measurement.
{"material": "amorphous SiO₂/largely crystalline HfO₂ with an oxide layer of 75% Pr and 25% Ba", "family": "dipole layers between amorphous silica and largely crystalline hafnia", "design": {"dopant": "Ba", "codopant": "Pr", "share": 75}, "added_cations_1e14_per_cm2": {"Ba": 1.81, "Pr": 5.44}, "method": "Learned potentials made this structure. NEP89 quenched the two films, and PET-MAD relaxed them, and then, with every mass set to 25 u, melted the middle of the stack at 5000 K, held it at 3200 K for 4.5 ps, cooled it to 1400 K in 9 ps and then to 100 K, and relaxed it. r²SCAN in our DFT code at 500 eV (PAW, Γ point, dipole correction) then relaxed it for up to 12 steps, towards 0.12 eV/Å. Atoms tagged 0 stayed where the potentials put them, and those tagged 2 moved as one body. The undoped stacks' and crystalline oxides' values were calculated beforehand in our DFT code, with the same PAW files. A threshold shift is the vacuum step of a blank, which is the same stack with a layer of HfO₂, less this stack's. The learned potential is poor for open 4f shells, so it melted La in place of Pr, and only the DFT relaxation tells the two apart. There Pr is trivalent, with its 4f electrons held in the core, so their levels are left out of the gap.", "check_against_measurements": "This method missed its check: for six elements, differences between mean shifts were 0.32 V off, where 0.25 was allowed and predicting no change gives 0.44. That supports a large change's direction, and not its size. The other quantities are unchecked. No measured shift was compared for Ba. No measured shift was compared for Pr.", "limits": "There is no silicon channel, gate metal or fixed charge, and the layer was put at the interface by hand. The potentials have no explicit long-range electrostatics. PET-MAD's energies favour large dipoles more than r²SCAN's do, so it probably exaggerates differences between layers. The slab's free faces can set its gap. The melt's height is fixed by an assumed volume for each oxide, which the added thickness mostly repeats.", "note": "This is one small glass. Its step scatters from glass to glass by 0.6 to 1.2 V, depending on the layer, so only the mean of many is a prediction. A state's shares are as our DFT code divides it among the atoms, and another division would give other shares.", "caution": "Some of these results are doubtful; see the notes after them.", "zero_of_the_shifts": "The blank only adds HfO₂ to HfO₂, which should shift nothing, yet its vacuum step lies 0.26 ± 0.05 V from that of the stack with no layer, for an unknown cause. So the zero of these shifts is unsure by about that much, and those from the blank were mostly more negative than the measured ones.", "threshold_shift_of_all_cells_V": {"mean": -0.905, "standard_error": 0.081, "cells": 128, "mean_from_the_stack_with_no_layer": -0.641}, "r2SCAN": {"vacuum_step_hafnia_less_silica_eV": -0.575, "slab_gap_eV": 4.217, "highest_filled_state_shares": {"Si": 0.0, "O": 0.93, "Hf": 0.03, "Pr": 0.04, "Ba": 0.0}, "lowest_empty_state_shares": {"Si": 0.08, "O": 0.6, "Hf": 0.13, "Pr": 0.17, "Ba": 0.02}, "threshold_shift_V": -0.969, "largest_force_left_eV_per_angstrom": 0.209, "dopants": {"Ba": {"effective_coordination_number": 6.28, "oxygen_bond_angstrom": 2.768, "share_of_its_oxygens_on_Si": 0.43, "share_of_its_oxygens_on_Hf": 0.71}, "Pr": {"effective_coordination_number": 5.78, "oxygen_bond_angstrom": 2.44, "share_of_its_oxygens_on_Si": 0.4, "share_of_its_oxygens_on_Hf": 0.6}}, "Si_O_Si_bridges": 44, "oxygens_on_one_Si": 8, "O_O_bonds": 0}, "structure_from_the_learned_potentials": {"cell_angstrom": [10.5, 10.5, 29.0], "elements": "Si O Si Si Si O O O O Si O O Si O O O O O Si O O Si O O Si Si O Si O Si O O O O Si O O Si O Si O O O Si Si O Si Si Si O Si O O O Si O O O O O O O O Si O O O O O Si O O Hf O Hf O O O O O O Hf O O O Hf Hf O Hf O O Hf Hf Hf O O Hf O Hf O O Hf Hf Hf O Hf O O O Hf O O Hf Hf Hf O O O O O O Hf O O Hf O O O O O O O O O O Hf O O Hf Hf O O O O Pr Pr O O Pr O O Ba O O Ba Pr O Pr O O O O Pr", "tags": "0000100111000100000111001101100111011011100001101100001110011011110010002212121222122121222221112111211221222211221221211221112222211111121111111111111111111111111", "positions_angstrom": [[8.664, 9.329, 6.009], [10.185, 8.838, 5.948], [7.684, 6.596, 5.862], [7.259, 2.282, 8.288], [7.711, 10.146, 12.942], [2.057, 10.131, 5.93], [5.978, 1.662, 7.495], [1.814, 6.667, 11.185], [6.622, 3.756, 12.327], [1.936, 1.836, 8.852], [9.453, 3.037, 5.016], [3.985, 9.291, 7.406], [4.941, 5.082, 6.036], [0.748, 0.724, 9.014], [10.035, 4.465, 7.265], [1.264, 8.725, 7.994], [8.048, 9.364, 7.529], [1.68, 3.224, 8.062], [7.469, 8.053, 8.329], [3.405, 8.202, 12.409], [3.644, 7.576, 9.649], [0.013, 4.674, 13.796], [6.226, 5.941, 5.519], [8.746, 0.332, 5.399], [5.551, 4.518, 8.95], [5.554, 4.815, 11.845], [8.416, 2.32, 7.173], [5.948, 0.469, 10.417], [4.489, 3.332, 9.276], [5.539, 1.998, 5.949], [4.389, 0.881, 5.678], [9.697, 6.782, 11.272], [10.026, 9.137, 9.97], [7.144, 1.293, 9.614], [3.386, 0.126, 6.72], [2.429, 2.215, 10.362], [0.417, 5.021, 9.66], [2.026, 5.938, 5.883], [8.392, 0.944, 13.546], [2.762, 7.996, 10.971], [7.0, 3.83, 8.673], [6.88, 1.986, 5.026], [7.811, 8.13, 5.261], [4.512, 8.522, 8.707], [0.859, 4.606, 8.179], [0.595, 4.648, 12.226], [3.931, 2.74, 10.663], [1.22, 8.806, 6.373], [0.46, 5.777, 11.068], [5.713, 5.392, 10.303], [9.922, 4.499, 5.636], [8.8, 5.603, 5.24], [1.813, 5.718, 7.484], [5.887, 7.891, 8.188], [9.065, 8.238, 10.879], [0.447, 6.212, 14.227], [6.609, 10.363, 11.76], [4.932, 5.23, 7.639], [3.539, 5.602, 5.417], [2.003, 9.351, 10.469], [4.035, 3.95, 11.757], [0.9, 5.006, 5.119], [5.117, 9.795, 9.665], [0.896, 9.626, 9.309], [7.796, 8.007, 9.908], [5.242, 5.993, 12.883], [4.967, 3.49, 5.725], [1.839, 7.519, 5.63], [1.029, 3.878, 14.802], [8.409, 1.913, 5.602], [7.998, 6.759, 7.477], [3.024, 1.074, 7.963], [6.313, 5.245, 22.459], [7.425, 3.495, 22.168], [4.95, 10.329, 19.655], [10.146, 10.493, 21.971], [7.862, 3.642, 19.182], [7.755, 1.746, 23.982], [5.624, 3.052, 17.812], [4.946, 1.743, 23.934], [10.145, 3.488, 21.966], [3.649, 10.492, 23.557], [9.209, 8.899, 19.394], [2.176, 10.492, 22.165], [7.426, 10.497, 22.169], [8.229, 4.908, 17.463], [1.061, 1.742, 22.447], [5.966, 5.255, 20.413], [1.063, 8.742, 22.45], [2.504, 8.743, 23.98], [2.504, 1.745, 23.973], [8.901, 3.492, 23.555], [1.063, 5.241, 22.448], [7.375, 1.814, 18.057], [6.44, 10.21, 18.251], [4.677, 8.925, 15.877], [6.314, 8.747, 22.457], [9.604, 5.754, 16.401], [10.457, 7.124, 19.663], [8.925, 1.294, 19.297], [4.897, 10.495, 21.974], [1.078, 5.658, 16.254], [9.664, 3.091, 19.937], [8.9, 10.495, 23.557], [7.757, 5.244, 23.984], [2.052, 4.329, 19.038], [10.198, 1.743, 23.927], [4.947, 5.244, 23.933], [2.175, 6.992, 22.166], [6.31, 1.746, 22.458], [2.568, 0.32, 15.328], [4.41, 4.035, 15.015], [3.649, 6.992, 23.558], [3.647, 3.492, 23.557], [0.034, 10.456, 19.634], [10.144, 6.991, 21.966], [4.947, 8.742, 23.93], [3.846, 0.48, 18.158], [2.504, 5.242, 23.979], [3.685, 5.55, 19.076], [6.006, 1.68, 20.198], [8.903, 6.993, 23.558], [7.757, 8.749, 23.984], [7.663, 8.322, 16.646], [5.192, 3.503, 19.771], [3.318, 2.936, 19.519], [4.896, 6.993, 21.974], [10.199, 5.241, 23.923], [4.896, 3.493, 21.975], [2.176, 3.494, 22.162], [10.199, 8.738, 23.926], [6.874, 9.314, 14.086], [0.837, 5.332, 20.373], [1.033, 8.754, 20.32], [3.77, 8.648, 19.394], [7.504, 8.202, 18.608], [0.096, 3.814, 18.397], [7.425, 6.996, 22.174], [6.51, 9.871, 16.049], [4.807, 6.984, 19.902], [0.747, 1.788, 20.342], [6.218, 8.652, 20.309], [2.415, 4.306, 17.08], [6.878, 5.261, 16.062], [6.954, 3.055, 14.474], [4.106, 9.962, 13.893], [5.458, 1.073, 15.189], [7.958, 0.679, 16.498], [4.672, 5.64, 16.636], [8.323, 3.057, 16.693], [1.098, 6.806, 18.021], [8.176, 6.876, 14.417], [0.783, 10.462, 17.841], [8.984, 4.276, 13.891], [10.258, 1.428, 15.636], [3.69, 2.159, 16.411], [5.929, 6.93, 18.274], [3.061, 5.643, 13.493], [8.717, 8.963, 12.287], [2.729, 6.676, 15.607], [8.652, 6.455, 18.935], [4.826, 1.468, 11.094], [2.63, 9.141, 17.281]]}, "structure_after_r2SCAN": {"cell_angstrom": [10.5, 10.5, 29.0], "elements": "Si O Si Si Si O O O O Si O O Si O O O O O Si O O Si O O Si Si O Si O Si O O O O Si O O Si O Si O O O Si Si O Si Si Si O Si O O O Si O O O O O O O O Si O O O O O Si O O Hf O Hf O O O O O O Hf O O O Hf Hf O Hf O O Hf Hf Hf O O Hf O Hf O O Hf Hf Hf O Hf O O O Hf O O Hf Hf Hf O O O O O O Hf O O Hf O O O O O O O O O O Hf O O Hf Hf O O O O Pr Pr O O Pr O O Ba O O Ba Pr O Pr O O O O Pr", "tags": "0000100111000100000111001101100111011011100001101100001110011011110010002212121222122121222221112111211221222211221221211221112222211111121111111111111111111111111", "positions_angstrom": [[8.664, 9.329, 6.009], [10.185, 8.838, 5.948], [7.684, 6.596, 5.862], [7.259, 2.282, 8.288], [7.773, 10.077, 12.89], [2.057, 10.131, 5.93], [5.978, 1.662, 7.495], [1.729, 6.738, 11.088], [6.64, 3.717, 12.269], [1.932, 1.834, 8.851], [9.453, 3.037, 5.016], [3.985, 9.291, 7.406], [4.941, 5.082, 6.036], [0.722, 0.735, 8.983], [10.035, 4.465, 7.265], [1.264, 8.725, 7.994], [8.048, 9.364, 7.529], [1.68, 3.224, 8.062], [7.469, 8.053, 8.329], [3.378, 8.124, 12.352], [3.617, 7.575, 9.615], [0.101, 4.519, 13.646], [6.226, 5.941, 5.519], [8.746, 0.332, 5.399], [5.532, 4.522, 8.973], [5.55, 4.771, 11.888], [8.416, 2.32, 7.173], [5.955, 0.456, 10.423], [4.472, 3.331, 9.28], [5.539, 1.998, 5.949], [4.389, 0.881, 5.678], [9.636, 6.721, 11.259], [10.043, 9.046, 9.889], [7.148, 1.271, 9.599], [3.386, 0.126, 6.72], [2.428, 2.196, 10.357], [0.35, 5.032, 9.613], [2.026, 5.938, 5.883], [8.423, 0.872, 13.496], [2.729, 8.035, 10.907], [6.979, 3.827, 8.668], [6.88, 1.986, 5.026], [7.811, 8.13, 5.261], [4.512, 8.522, 8.707], [0.859, 4.606, 8.179], [0.729, 4.612, 12.09], [3.93, 2.728, 10.673], [1.22, 8.806, 6.373], [0.422, 5.773, 11.012], [5.665, 5.388, 10.333], [9.922, 4.499, 5.636], [8.8, 5.603, 5.24], [1.813, 5.718, 7.484], [5.887, 7.891, 8.188], [9.076, 8.2, 10.834], [0.497, 6.08, 14.099], [6.605, 10.302, 11.752], [4.932, 5.23, 7.639], [3.539, 5.602, 5.417], [2.009, 9.41, 10.44], [4.002, 3.939, 11.771], [0.9, 5.006, 5.119], [5.105, 9.788, 9.669], [0.888, 9.644, 9.285], [7.778, 7.997, 9.905], [5.228, 5.939, 12.941], [4.967, 3.49, 5.725], [1.839, 7.519, 5.63], [1.188, 3.754, 14.584], [8.409, 1.913, 5.602], [7.998, 6.759, 7.477], [3.024, 1.074, 7.963], [6.662, 4.726, 22.296], [7.774, 2.976, 22.006], [5.313, 9.852, 19.537], [10.495, 9.974, 21.808], [8.435, 3.308, 19.023], [8.105, 1.227, 23.82], [5.998, 2.711, 17.766], [5.296, 1.224, 23.772], [10.494, 2.969, 21.804], [3.998, 9.973, 23.395], [9.523, 8.441, 19.362], [2.526, 9.973, 22.003], [7.776, 9.978, 22.006], [8.27, 4.678, 17.346], [1.411, 1.223, 22.285], [6.313, 4.722, 20.252], [1.412, 8.223, 22.287], [2.854, 8.224, 23.817], [2.853, 1.226, 23.811], [9.25, 2.974, 23.393], [1.412, 4.722, 22.286], [7.752, 1.537, 18.013], [6.797, 9.774, 18.16], [5.033, 8.52, 15.846], [6.663, 8.228, 22.294], [9.792, 5.364, 16.338], [10.741, 6.655, 19.603], [9.324, 0.904, 19.159], [5.246, 9.976, 21.812], [1.255, 5.392, 16.05], [10.223, 2.692, 19.714], [9.25, 9.976, 23.394], [8.107, 4.725, 23.822], [2.35, 4.159, 18.671], [10.548, 1.224, 23.764], [5.297, 4.725, 23.77], [2.524, 6.473, 22.004], [6.66, 1.227, 22.295], [2.885, 0.041, 15.361], [4.855, 3.548, 15.02], [3.999, 6.473, 23.396], [3.996, 2.973, 23.395], [0.348, 9.999, 19.515], [10.493, 6.472, 21.804], [5.296, 8.223, 23.767], [4.182, 0.088, 18.146], [2.853, 4.723, 23.816], [4.136, 5.157, 18.783], [6.312, 1.252, 20.038], [9.252, 6.474, 23.395], [8.106, 8.23, 23.821], [8.043, 8.03, 16.478], [5.358, 3.054, 19.638], [3.508, 2.64, 19.145], [5.245, 6.474, 21.811], [10.548, 4.722, 23.761], [5.245, 2.974, 21.812], [2.525, 2.975, 21.999], [10.548, 8.219, 23.763], [7.009, 9.128, 13.986], [1.015, 4.705, 20.169], [1.387, 8.261, 20.156], [4.232, 8.125, 19.153], [7.884, 7.834, 18.436], [0.703, 3.085, 18.062], [7.774, 6.477, 22.011], [6.846, 9.619, 16.013], [5.304, 6.478, 19.699], [1.15, 1.247, 20.22], [6.617, 8.136, 20.148], [2.739, 4.117, 16.711], [7.085, 5.002, 15.759], [7.083, 2.86, 14.424], [4.42, 9.673, 13.957], [5.75, 0.75, 15.234], [8.325, 0.364, 16.473], [4.886, 5.424, 16.305], [8.488, 2.816, 16.554], [1.43, 6.206, 17.991], [8.289, 6.656, 14.253], [1.039, 9.974, 17.708], [9.095, 4.112, 13.682], [10.605, 1.292, 15.795], [4.012, 1.875, 16.445], [6.506, 6.314, 18.076], [2.934, 5.815, 13.2], [8.819, 8.973, 12.21], [2.846, 6.556, 15.403], [9.012, 6.079, 18.786], [4.839, 1.461, 11.081], [2.974, 8.815, 17.188]]}, "notes_on_the_results": {"known_limit": "Where our DFT code holds a lanthanide's 4f shell in the core, it uses pslibrary's PAW files with an added f projector. That projector was set by agreement with VASP, so a repeat in VASP isn't wholly independent. "}, "run_times": ["melt and quench of 2 cells with the learned potential PET-MAD, 64 runs (163 atoms): 4,009 to 5,451 s each on 4 vCPUs (AMD EPYC).", "r²SCAN relaxation in our DFT code, 128 runs (163 atoms): 138 to 1,197 s each on 16 vCPUs (AMD EPYC, Intel Xeon).", "HSE06 single point in our DFT code, 4 runs (163 atoms): 580 to 788 s each on 16 vCPUs (AMD EPYC)."]}